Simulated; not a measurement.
{"formula": "GdTl", "space_group": "P4/mmm", "property": "optical response and colour of a metal", "method": {"name": "r²SCAN", "program": "dft", "known_error": "In our tests on 21 metals, its reflectance near 633 nm missed the measured one by 4 percentage points in the median, but by 19 to 28 in copper, TiN and AuAl₂, and in an earlier test by 38 in VN."}, "notes": ["The spectrum is that of independent particles, without local fields or spin–orbit coupling. The free electrons' damping isn't calculated, but taken as 0.1 eV. The transitions between bands are smeared by 0.1 eV, and their lifetimes, which would smooth peaks and dips, are left out.", "A reflectance is a flat surface's at normal incidence, and the colour is that of its mirror reflection in daylight. They and ε are means over polarisations. The film is free-standing and has that mean ε, and the sunlight is AM1.5G. The sphere is far smaller than the wavelength, and a value for a range is a mean over photon energy. The dip is the lowest clear local minimum from 390 to 750 nm, and its place is only rough.", "These are the figures of the magnetic order that is given, and can change much with that order. The plasma energy and colour can be far off if the moments are false. r²SCAN misplaces the f levels of Gd, so the transitions from or to them are unreliable.", "The lowest plasmon is taken as the first energy at which ε₁ rises through zero with an ε₂ under 2, or under 5 if that zero is sharp. The strongest peak of energy loss can lie far higher. Over 8 eV ε₁ often grazes zero, so the plasmon can be many eV wide, and another zero could have counted. Its energy hasn't been tested against measurement.", "The remaining notes are on the crystal's structure and ground state.", "r²SCAN can choose the wrong magnetic order in a metal."], "caution": "The crystal's structure or ground state is in some doubt; see the notes after the results.", "values": {"unscreened_plasma_energy_of_free_electrons_eV": 4.09, "least_unscreened_plasma_energy_over_polarisations_eV": 2.16, "polarisation_of_plasmon_and_onset": "across c", "lowest_plasmon_eV": 11.44, "interband_onset_eV": null, "reflectance_percent": {"450 nm": 52, "550 nm": 54, "633 nm": 51, "650 nm": 51}, "permittivity_at_633_nm": {"ε1": 2.9, "ε2": 20}, "dip_in_reflectance": {"wavelength_nm": 690, "reflectance_percent": 51}, "interband_ε2": {"0.5 eV": 40, "0.75 eV": 36, "1 eV": 29, "1.25 eV": 19, "1.5 eV": 19, "2 eV": 20, "3 eV": 13, "5 eV": 7.5}, "colour_CIELAB": {"L*": 78, "a*": -4, "b*": 1, "C*": 4}, "sunlight_absorbed_by_an_opaque_piece_percent": 43, "daylight_through_a_10_nm_film_percent": 22, "width_of_hyperbolic_range_eV": 0.0, "absorption_of_a_small_sphere_in_water_um2_per_um3": {"400 to 700 nm": 15, "700 to 1350 nm": 6.5}, "mean_interband_ε2_from_800_to_2500_nm": 27}, "structure": {"cell": {"a": 3.482, "c": 4.523}, "sites": [["Gd", "1a", 0, 0, 0], ["Tl", "1d", 0.5, 0.5, 0.5]], "relaxed_in": "r²SCAN", "starting_structure": "a calculated one from the Materials Project"}, "ground_state": {"method": "r²SCAN", "program": "dft", "energy_above_hull_meV_per_atom": 0, "magnetic_order": "antiferromagnetic"}, "notes_on_the_results": {"notes": ["The free electrons' plasma energy is 4.09 eV (4.8 across c and 2.2 along c). The plasmon is given for light polarised across c, where the crystal conducts best. That polarisation's ε₁ first rises through zero at 1.50 eV, but with an ε₂ of 20 that is too damped to count as a plasmon. The lowest zero that is sharp, or has little loss, is the plasmon at 11.44 eV.", "For light polarised across c, the ε₂ of the transitions between bands is already over 1 at 0.3 eV, the lowest energy that is looked at, so no onset is given. A clear window, in which it stays under 1 just above the plasmon, is looked for only where the plasmon lies under 5 eV.", "At 633 nm, depending on the polarisation, it reflects 54% across c and 46% along c, a contrast of 8 points.", "The absorption of a small sphere of it in water has no strong, clear peak between 0.5 and 5 eV, but rises to 73 μm² per μm³ by 5 eV. The sphere's plasmon needs ε₁ near −3.5 and a small ε₂.", "From 3.28 eV to 4.47 eV, ε₁ is negative for one polarisation and positive for another, and that is the widest of several such stretches. But to count as hyperbolic it has to be larger in size than ε₂ in both, and no such range is 0.05 eV wide. Within that stretch it comes nearest at 4.00 eV, where ε is −3.6 + 7.7i across c and 1.7 + 9.4i along c.", "The remaining notes are on the crystal's structure and ground state.", "The crystal's relaxation began in space group Pm-3m with 2 atoms in the primitive cell, and didn't keep that symmetry.", "Learned potentials relaxed some other structures of this formula and put them higher, and DFT didn't calculate them, so one may still be lower."]}, "run_times": {"this_property": ["r²SCAN single point with independent-particle optics (4 atoms, 1,960 k-points, 55 empty bands, spin-polarised): 50 min on 4 vCPUs (AMD EPYC)."]}}